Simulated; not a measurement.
{"formula": "HgPdSe2", "space_group": "C2/m", "property": "spin–orbit splittings at the band edges", "method": {"name": "r²SCAN with spin–orbit coupling", "program": "dft", "known_error": "In our tests on 11 semiconductors with no atom heavier than tellurium, r²SCAN's split-off energies were typically 5% under the measured ones (in Carrier and Wei, arXiv:cond-mat/0403409), while its gaps are usually too narrow, and its spin splittings have had only one test against measurement (Sakano et al., arXiv:1205.3005)."}, "notes": ["The bands, and so the gap, were made self-consistent with spin–orbit coupling, with no atom moved.", "The crystal has an inversion, which with time reversal keeps every level twofold, so no band's spins are split.", "Coordinates of k are in the reciprocal axes of the conventional cell.", "The remaining notes are on the crystal's structure and ground state.", "Without spin–orbit coupling, a narrow gap in r²SCAN+rVV10 of a compound of Sb, Te, Hg or Tl can be too wide as well as too narrow."], "values": {"r²SCAN_gap_without_the_coupling_eV": 0.64, "r²SCAN_gap_with_the_coupling_eV": 0.61, "valence_top_at": "near k = (0, 0, 0.27)", "conduction_bottom_at": "near k = (0.99, 0.28, 0)", "valence_spin_splitting_meV": 0, "valence_spin_splitting_coefficient_α_eV_Å": 0, "conduction_spin_splitting_meV": 0, "conduction_spin_splitting_coefficient_α_eV_Å": 0}, "structure": {"cell": {"a": 8.238, "b": 3.652, "c": 6.391, "beta": 105.21}, "sites": [["Hg", "2a", 0, 0, 0], ["Pd", "2d", 0, 0.5, 0.5], ["Se", "4i", 0.1625, 0, 0.7177]], "relaxed_in": "r²SCAN+rVV10", "starting_structure": "a calculated one from the Alexandria database"}, "ground_state": {"method": "r²SCAN+rVV10", "program": "dft", "energy_above_hull_meV_per_atom": 35, "magnetic_order": "none"}, "notes_on_the_results": {"notes": ["Without the coupling, neither edge is a threefold level that lies clear of the other bands, so no split-off energy is given."]}, "run_times": {"this_property": ["r²SCAN single point, 2 runs (4 atoms): 6 s (98 k-points) and 10 s (400 k-points) on 4 vCPUs (Intel Xeon).", "r²SCAN single point with band energies, 4 runs (4 atoms, 240 k-points): from 8 s (bands at 15 k-points) to 23 s (bands at 370 k-points) on 4 vCPUs (Intel Xeon), summing to 60 s.", "r²SCAN+SOC single point with band energies (4 atoms, 180 k-points, with a search for the band edges over many further k-points): 8 s on 16 vCPUs (AMD EPYC).", "Together these used 7.2 vCPU-minutes."]}}